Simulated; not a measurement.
{"formula": "SiC", "crystal": "4H-SiC", "space_group": "P6_3mc", "property": "how much a point defect lowers the lattice thermal conductivity", "of": {"defect": "Mg on C's site", "site": "2a (0, 0, 0.1874)", "charge": 0, "unpaired_electrons": 0, "guest's_distance_from_that_site_in_r²SCAN_Å": 1.36, "masses_amu": {"Mg": 24.3, "C": 12.0}, "1e20_per_cm3_as_percent_of_the_atoms": 0.1}, "series": ["Defects on C's site in 4H-SiC, at a charge of 0, as scatterers of heat", "Mg on C's site in 4H-SiC, at each charge, as a scatterer of heat", "Mg on C's site in different crystals, at a charge of 0, as a scatterer of heat"], "method": {"programs": "VASP 6.6.1 for the forces, phono3py 4.13 for three-phonon scattering and the Boltzmann equation, FourPhonon 1.3 for four-phonon scattering, and our own scripts for the sum over the three lowest branches, isotope scattering (by Tamura's formula), relaxations, force constants and T-matrix", "steps": ["The defect's spin and starting structure were taken from a separate search of ours in VASP, among several structures. By that search's energies in r²SCAN, set against HSE06's band edges, this is its stable charge for Fermi levels from 1.93 to 3.14 eV above the valence-band top, in a gap of 3.14 eV.", "It was relaxed in r²SCAN in supercells of 72 and 256 sites, and from r²SCAN's structure in HSE06 and in PBEsol in 72, each at that method's own lattice constants. Since one k-point can distort a defect in the small supercell, r²SCAN relaxed it there with 3 symmetric ones, and the force that one alone then leaves was taken out of the other two methods' relaxations. Its distances and stretching constants are given for the large supercell in r²SCAN, and for the small one in the other two.", "In each of those, force constants were calculated for the guest and its first neighbours, and for any far-moved or spin-bearing atoms and their neighbours, by moves of ±0.02 Å, with symmetry used for equivalent atoms. In r²SCAN's small supercell that was done for the nearest 21 atoms, out to about the second neighbours, and every method takes the outer ones' part from there. HSE06 and PBEsol take the change from the small supercell to the large one from r²SCAN. Further out, to about 8 Å, the change in the force constants comes from the defect's strain and the pure crystal's third-order constants.", "Each phonon's rate of scattering is the T-matrix's, which holds to all orders for one defect in an endless crystal (after Mingo and others, 2010). It's averaged over the defect's orientations, multiplied by the concentration, and added to the phonon's other rates. A rate that is given for a frequency is a weighted mean over the phonons within about 12% of it, each scaled to it as the fourth power (or within about 20% and as the square, for the pure crystal's). So near a sharp resonance it can be far from the rate at that very frequency. Mass and bonds interfere, so their separate parts don't add up to the whole. A resonance here is a frequency at which one scattering channel's phase shift rises through an odd multiple of π/2, where that channel scatters as strongly as it can. It may be sharp or very broad, and is counted only if the shift goes on by at least 0.1π before it falls back. The shifts are found with the crystal's spectrum smoothed over about 0.2% of its highest frequency, so a resonance that needs a sharper feature of that spectrum, such as a flat band's edge, isn't counted. In 200 tests on coarser grids of frequencies and wavevectors, 96% gave the same result within 3%. In the others the lowest resonance moved by up to 60%, or was found on only one grid.", "The pure crystal was relaxed in each method, at 0 K and with no thermal expansion. HSE06's was relaxed in r²SCAN with the hybrid's change in the forces and stress added, as found in a supercell of 72 atoms.", "Its harmonic force constants come from moving each atom by ±0.02 Å, in r²SCAN in a supercell of 256 atoms. HSE06's and PBEsol's are those, plus the method's own difference from r²SCAN in 72 atoms. Each supercell has one k-point, away from Γ, and a cutoff of 420 eV. The dipoles' long-range part has VASP's Born charges in PBEsol, and the electronic permittivity in r²SCAN from our DFT code. It's multiplied by 1.02 in HSE06 and 0.92 in PBEsol, as fitted to their distant force constants.", "Its third- and fourth-order constants were fitted to the forces in small, randomly shaken supercells, in r²SCAN and in PBEsol. HSE06 has no fit of its own. It takes r²SCAN's, with the third order multiplied by 1.03, the ratio of the two methods' cubic forces in one shaken supercell.", "The conductivity is the lattice's alone, with three-phonon, four-phonon and natural isotope scattering, and is a mean over directions unless one is named. Relaxation times were summed over a mesh of 3,703 wavevectors, except in the three lowest branches, which our own script summed over 6,000 distinct ones that crowd towards Γ. There the three- and four-phonon rates are interpolated, with the three-phonon ones near Γ calculated on meshes two and four times as fine. For longer waves than were calculated, both are taken to fall as the square of the frequency. What the full solution of the Boltzmann equation adds to the relaxation times' result was taken from a mesh of 1,125 wavevectors, and the tunnelling between branches was added."], "known_error": "This method missed our pass mark against measurements at 300 K. For 11 impurities that give few free carriers, r²SCAN's added thermal resistivity is typically off by a factor of 1.6, either way, where the mark was 1.5. The worst three are off by 2.5 to 3, and the conductivity itself typically by 22%. Of 21 pairs of their samples that differ clearly, 15 are in the right order. A twelfth impurity gave no result. The change in the force constants is cut off beyond the nearest atoms, in every method alike. Against r²SCAN's own forces for a frozen sound wave, on ten dopants, that put the bonds' part of the scattering off by about 10% in the middle of the acoustic band, and by a typical factor of 1.5 (2.7 at worst) at the lowest frequencies tested, either way. Against published calculations of 12 defects, r²SCAN's added resistivity is within 40% for nine. For three shallow dopants it's about two to four times smaller than theirs, which we haven't explained."}, "results": {"r²SCAN": {"mean_conductivity_at_300_K_W_per_m_K": {"pure": 412, "1e17 per cm³": 410, "1e18 per cm³": 395, "1e19 per cm³": 308, "1e20 per cm³": 153, "1e21 per cm³": 55.4}, "defects_per_cm3_that_lower_it_by": {"a tenth": 2.8e+18, "half": 4.3e+19}, "with_1e20_defects_per_cm3": {"fall_at_300_K_percent": 63, "added_thermal_resistivity_at_300_K_m_K_per_kW": 4.1, "conductivity_at_300_K_with_part_of_the_scattering_W_per_m_K": {"the change of mass alone": 374, "the change of the bonds alone": 156}, "other_conductivities_W_per_m_K": {"across c, at 300 K": {"pure": 438, "with_defects": 155}, "along c, at 300 K": {"pure": 360, "with_defects": 148}, "at 200 K": {"pure": 898, "with_defects": 259}, "at 400 K": {"pure": 260, "with_defects": 112}, "at 600 K": {"pure": 150, "with_defects": 78.0}, "with boundaries that limit free paths to 20 nm, at 300 K": {"pure": 32.1, "with_defects": 20.1}, "with boundaries that limit free paths to 100 nm, at 300 K": {"pure": 93.8, "with_defects": 37.4}, "with boundaries that limit free paths to 1000 nm, at 300 K": {"pure": 233, "with_defects": 68.3}}, "below_which_half_of_the_heat_is_carried_by_relaxation_times_at_300_K": {"frequency_THz": {"pure": 5.1}, "free_path_nm": {"pure": 700}}, "mean_scattering_rates_of_phonons_at_300_K_per_ns": {"2 THz": {"by_their_mass_alone": 0.014, "in_the_pure_crystal": 1.9}, "3 THz": {"by_their_mass_alone": 0.073}, "4 THz": {"by_their_mass_alone": 0.25}, "6 THz": {"by_their_mass_alone": 1.7}, "8 THz": {"by_their_mass_alone": 8.7, "in_the_pure_crystal": 30}, "12 THz": {"by_their_mass_alone": 8.1, "in_the_pure_crystal": 100}}}, "lowest_resonance": {"frequency_THz": 6.0}, "the_guest's_neighbours": [{"to": "1 C", "distance_Å": 2.09, "stretching_constant_eV_per_Å2": 6.0}, {"to": "2 C", "distance_Å": 2.11, "stretching_constant_eV_per_Å2": 5.3}, {"to": "2 Si", "distance_Å": 2.26, "stretching_constant_eV_per_Å2": 12.2}, {"to": "1 Si", "distance_Å": 2.28, "stretching_constant_eV_per_Å2": 11.6}, {"to": "1 Si", "distance_Å": 2.73, "stretching_constant_eV_per_Å2": 2.6}], "C's_neighbours_in_the_pure_crystal": [{"to": "4 Si", "distance_Å": 1.89, "stretching_constant_eV_per_Å2": 10.1}], "principal_stiffnesses_against_moving_that_atom_alone_eV_per_Å2": {"Mg": [15.4, 22.2, 22.2], "C in the pure crystal": [25.3, 25.3, 25.5]}}, "HSE06": {"mean_conductivity_at_300_K_W_per_m_K": {"pure": 454, "1e17 per cm³": 451, "1e18 per cm³": 432, "1e19 per cm³": 326, "1e20 per cm³": 156, "1e21 per cm³": 55.3}, "defects_per_cm3_that_lower_it_by": {"a tenth": 2.3e+18, "half": 3.6e+19}, "with_1e20_defects_per_cm3": {"fall_at_300_K_percent": 66, "added_thermal_resistivity_at_300_K_m_K_per_kW": 4.2, "conductivity_at_300_K_with_part_of_the_scattering_W_per_m_K": {"the change of mass alone": 409, "the change of the bonds alone": 159}, "other_conductivities_W_per_m_K": {"across c, at 300 K": {"pure": 482, "with_defects": 158}, "along c, at 300 K": {"pure": 396, "with_defects": 152}, "at 200 K": {"pure": 973, "with_defects": 258}, "at 400 K": {"pure": 287, "with_defects": 116}, "at 600 K": {"pure": 165, "with_defects": 81.3}, "with boundaries that limit free paths to 20 nm, at 300 K": {"pure": 33.0, "with_defects": 20.6}, "with boundaries that limit free paths to 100 nm, at 300 K": {"pure": 98.2, "with_defects": 38.4}, "with boundaries that limit free paths to 1000 nm, at 300 K": {"pure": 251, "with_defects": 68.7}}, "below_which_half_of_the_heat_is_carried_by_relaxation_times_at_300_K": {"frequency_THz": {"pure": 5.1}, "free_path_nm": {"pure": 820}}, "mean_scattering_rates_of_phonons_at_300_K_per_ns": {"2 THz": {"by_their_mass_alone": 0.014, "in_the_pure_crystal": 1.8}, "3 THz": {"by_their_mass_alone": 0.074, "in_the_pure_crystal": 6.0}, "4 THz": {"by_their_mass_alone": 0.25, "in_the_pure_crystal": 5.9}, "6 THz": {"by_their_mass_alone": 1.8}, "8 THz": {"by_their_mass_alone": 8.9, "in_the_pure_crystal": 30}, "12 THz": {"by_their_mass_alone": 8.1, "in_the_pure_crystal": 91}}}, "lowest_resonance": {"frequency_THz": 5.8}, "the_guest's_neighbours": [{"to": "1 C"}, {"to": "2 C", "distance_Å": 2.11, "stretching_constant_eV_per_Å2": 5.2}, {"to": "2 Si", "distance_Å": 2.25, "stretching_constant_eV_per_Å2": 12.6}, {"to": "1 Si", "distance_Å": 2.27, "stretching_constant_eV_per_Å2": 11.7}, {"to": "1 Si", "distance_Å": 2.74, "stretching_constant_eV_per_Å2": 2.6}], "C's_neighbours_in_the_pure_crystal": [{"to": "4 Si", "distance_Å": 1.88, "stretching_constant_eV_per_Å2": 10.6}], "principal_stiffnesses_against_moving_that_atom_alone_eV_per_Å2": {"Mg": [15.4, 22.3, 22.4], "C in the pure crystal": [26.1, 26.1, 26.2]}}, "PBEsol": {"mean_conductivity_at_300_K_W_per_m_K": {"pure": 415, "1e17 per cm³": 412, "1e18 per cm³": 391, "1e19 per cm³": 290, "1e20 per cm³": 137, "1e21 per cm³": 48.0}, "defects_per_cm3_that_lower_it_by": {"a tenth": 2e+18, "half": 3.2e+19}, "with_1e20_defects_per_cm3": {"fall_at_300_K_percent": 67, "added_thermal_resistivity_at_300_K_m_K_per_kW": 4.9, "conductivity_at_300_K_with_part_of_the_scattering_W_per_m_K": {"the change of mass alone": 375, "the change of the bonds alone": 140}, "other_conductivities_W_per_m_K": {"across c, at 300 K": {"pure": 440, "with_defects": 138}, "along c, at 300 K": {"pure": 363, "with_defects": 134}, "at 200 K": {"pure": 888, "with_defects": 222}, "at 400 K": {"pure": 262, "with_defects": 102}, "at 600 K": {"pure": 151, "with_defects": 72.2}, "with boundaries that limit free paths to 20 nm, at 300 K": {"pure": 31.6, "with_defects": 19.8}, "with boundaries that limit free paths to 100 nm, at 300 K": {"pure": 92.0, "with_defects": 36.1}, "with boundaries that limit free paths to 1000 nm, at 300 K": {"pure": 230, "with_defects": 62.2}}, "below_which_half_of_the_heat_is_carried_by_relaxation_times_at_300_K": {"frequency_THz": {"pure": 4.9}, "free_path_nm": {"pure": 850}}, "mean_scattering_rates_of_phonons_at_300_K_per_ns": {"2 THz": {"by_their_mass_alone": 0.016, "in_the_pure_crystal": 2.2}, "3 THz": {"by_their_mass_alone": 0.086, "in_the_pure_crystal": 6.0}, "4 THz": {"by_their_mass_alone": 0.3, "in_the_pure_crystal": 5.8}, "6 THz": {"by_their_mass_alone": 2.2, "in_the_pure_crystal": 23}, "8 THz": {"by_their_mass_alone": 11, "in_the_pure_crystal": 35}, "12 THz": {"by_their_mass_alone": 7.1, "in_the_pure_crystal": 100}}}, "lowest_resonance": {"frequency_THz": 5.3}, "the_guest's_neighbours": [{"to": "1 C"}, {"to": "2 C", "distance_Å": 2.12, "stretching_constant_eV_per_Å2": 5.0}, {"to": "2 Si", "distance_Å": 2.26, "stretching_constant_eV_per_Å2": 12.0}, {"to": "1 Si", "distance_Å": 2.28, "stretching_constant_eV_per_Å2": 11.1}, {"to": "1 Si", "distance_Å": 2.77, "stretching_constant_eV_per_Å2": 2.2}], "C's_neighbours_in_the_pure_crystal": [{"to": "4 Si", "distance_Å": 1.89, "stretching_constant_eV_per_Å2": 10.2}], "principal_stiffnesses_against_moving_that_atom_alone_eV_per_Å2": {"Mg": [14.5, 21.2, 21.3], "C in the pure crystal": [24.3, 24.3, 24.3]}}}, "structure": {"host": {"cell_in_Å": {"r²SCAN": {"a": 3.076, "c": 10.071}, "HSE06": {"a": 3.069, "c": 10.048}, "PBEsol": {"a": 3.079, "c": 10.08}}, "sites_in_r²SCAN": [["Si", "2a", 0.0, 0.0, 0.0], ["Si", "2b", 0.3333, 0.6667, 0.25], ["C", "2a", 0.0, 0.0, 0.1874], ["C", "2b", 0.3333, 0.6667, 0.4381]], "starting_structure": "a calculated one from the Alexandria database"}, "the_guest's_place_in_r²SCAN_as_fractions_of_the_cell": [0.759, 0.24, 0.142], "nearby_atoms_in_r²SCAN_in_Å_from_the_guest_with_x_along_a_and_y_in_the_plane_of_a_and_b": [["Mg", 0.0, 0.0, 0.0], ["C", -0.36, 0.21, -2.05], ["C", -0.39, 2.02, 0.48], ["C", -1.94, -0.67, 0.48], ["Si", 1.36, 1.25, 1.3], ["Si", -0.4, -1.81, 1.3], ["Si", 1.4, -0.81, -1.6], ["Si", -0.39, 2.06, -1.47], ["Si", -1.98, -0.69, -1.47], ["Si", -1.99, 1.15, 1.14], ["Si", 2.24, -1.29, 0.89]]}, "notes": {"on all the methods": ["These values are for this defect alone, spread at random, with no clusters or precipitates. The higher concentrations may be far more than the crystal can dissolve.", "In r²SCAN the guest has moved 1.4 Å off the site of the C that it replaces, so it isn't a plain substitution, and is more like an interstitial beside a vacancy.", "Spin–orbit coupling is left out.", "In r²SCAN, the added resistivity at 1e20 per cm³ changes by 3.1% without the finest mesh of wavevectors, by relaxation times, and by 4.1% if the second neighbours' own force constants come from the strain alone.", "In the small supercell, one k-point leaves a force of up to 0.38 eV/Å in r²SCAN on the structure that was relaxed with several. So the defect feels its periodic images strongly there, and the other methods' differences from r²SCAN are less sure.", "The pure crystal's own force constants and scattering rates were calculated once beforehand, in 392 core-hours, which the runs below leave out."], "on r²SCAN": ["Left free, it lost some of the symmetry of r²SCAN's structure in the small supercell, but gained only 7 meV by that. The single k-point lacks that symmetry too and is the likely cause, so it was relaxed again with the symmetry held, and that is the structure used."]}, "run_times": ["r²SCAN relaxation in VASP, 5 runs (72 to 256 atoms): 405 to 1,650 s each on 32 vCPUs (AMD EPYC, Intel Xeon).", "r²SCAN relaxation in VASP (72 atoms): 89 s on 16 vCPUs (AMD EPYC).", "r²SCAN force constants in VASP, 2 runs (72 atoms): 505 to 2,090 s each on 16 vCPUs (AMD EPYC).", "the change in the force constants, and the supercell's stability, 4 runs: 2 s each on 4 vCPUs (AMD EPYC, Intel Xeon).", "r²SCAN force constants in VASP, 11 runs (256 atoms): 1,369 to 2,968 s each on 32 vCPUs (AMD EPYC, Intel Xeon).", "the T-matrix, and the Boltzmann equation in phono3py, 3 runs: 260 to 375 s each on 16 vCPUs (Intel Xeon).", "the scattering's phase shifts, for any resonances, 3 runs: 61 to 74 s each on 16 vCPUs (AMD EPYC, Intel Xeon).", "HSE06 relaxation in VASP (72 atoms): 262 s on 16 vCPUs (Intel Xeon).", "HSE06 force constants in VASP, 2 runs (72 atoms): 1,668 to 1,688 s each on 16 vCPUs (AMD EPYC, Intel Xeon).", "PBEsol relaxation in VASP (72 atoms): 118 s on 16 vCPUs (AMD EPYC).", "PBEsol force constants in VASP (72 atoms): 700 s on 16 vCPUs (AMD EPYC)."]}